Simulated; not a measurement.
{"formula": "MgCoRuSi", "space_group": "F-43m", "property": "relaxed structure and formation energy", "method": {"name": "r²SCAN", "program": "dft", "known_error": "On magnetic metals in our tests, it missed measured formation enthalpies by 0.08 eV per atom and volumes by 2% on average. Its competing phases and elements may have used any of our builds. Put on one zero, their energies agreed within 0.13 meV per atom in nine of ten, but about one magnetic run in fifty ended in another state."}, "notes": ["A learned potential took the relaxation's first steps, and DFT finished it. No distortion of lower symmetry was looked for, except any that an order of spins or orbitals brings, so the crystal may be unstable against one.", "The hull is built from a list of measured and predicted phases of these elements, in the same method. Most of those were relaxed by a learned potential and then loosely by DFT, which in a few left the potential's cell as it was.", "In our tests the cohesive energies of 22 transition metals missed by 0.4 eV per atom on average, and a compound carries its elements' errors in proportion.", "The states at the Fermi level are averaged over about 0.1 eV.", "Our list of phases has no other structure of this formula, so none was compared.", "r²SCAN puts the magnetic metals Cr, Fe and Co too low in energy beside many of their compounds, so one that has been made can seem unstable, most of all where that element is among its competing phases. In our tests, the formation energies of CoSb, Co₂P, Zr₂Co, HfCo₂, FeGe, FeSi and Cr₃Si lay about 0.1 to 0.2 eV per atom above measured ones, but those of Pt's alloys with Cr or Fe (CrPt₃, FePt, FePt₃ and Fe₃Pt) lay about as far below."], "caution": "Some of these results are doubtful; see the notes after them.", "structure": {"cell": {"a": 5.821}, "sites": [["Mg", "4a", 0, 0, 0], ["Co", "4c", 0.25, 0.25, 0.25], ["Ru", "4d", 0.75, 0.75, 0.75], ["Si", "4b", 0.5, 0.5, 0.5]], "relaxed_in": "r²SCAN", "before_relaxation": {"source": "a calculated one from the Open Quantum Materials Database", "space_group": "F-43m", "cell": {"a": 5.859}, "sites": [["Mg", "4a", 0, 0, 0], ["Co", "4c", 0.25, 0.25, 0.25], ["Ru", "4d", 0.75, 0.75, 0.75], ["Si", "4b", 0.5, 0.5, 0.5]]}}, "values": {"formation_energy_eV_per_atom": -0.297, "energy_above_hull_meV_per_atom": 92, "cohesive_energy_eV_per_atom": 4.65, "band_gap_eV": 0.0, "states_at_fermi_level_per_eV_per_atom": 0.3, "unenhanced_sommerfeld_coefficient_mJ_per_K2_per_mol_of_atoms": 0.7, "density_g_per_cm3": 7.15, "volume_Å3_per_atom": 12.33, "magnetic_order": "antiferromagnetic", "kind_of_order_is_decided_in_this_method": true, "net_moment_μB_per_formula_unit": 0.0, "dimensions_of_bonding": 3, "is_polar": false, "nearest_neighbours_Å": {"Co–Si": 2.52, "Mg–Co": 2.52, "Mg–Ru": 2.52}, "neighbours": {"Mg": "4 Co at 2.52 Å, 4 Ru at 2.52 Å and 6 Si at 2.91 Å", "Co": "4 Si at 2.52 Å, 4 Mg at 2.52 Å and 6 Ru at 2.91 Å", "Ru": "4 Mg at 2.52 Å, 4 Si at 2.52 Å and 6 Co at 2.91 Å", "Si": "4 Co at 2.52 Å, 4 Ru at 2.52 Å and 6 Mg at 2.91 Å"}, "lowest_mixture_of_other_formulas": [{"formula": "MgRuSi", "space_group": "Pnma", "share_of_atoms": 0.75, "formation_energy_eV_per_atom": -0.518, "structure_is_from": "OQMD"}, {"formula": "Co", "share_of_atoms": 0.25}], "energy_above_that_mixture_meV_per_atom": 92}, "notes_on_the_results": {"notes": ["The formation energy is relative to hcp Mg, ferromagnetic fcc Co (lower in r²SCAN than its usual form), hcp Ru and diamond Si.", "Only some starts reach its moments, and DFT often gives such a metal moments that the real one lacks, so this one's may not be real.", "Its electrons could fill whole bands, but these overlap the next by at least 1.64 eV."]}, "run_times": {"relaxation_and_ground_state": ["The learned potential PET-OMat, first guess at the structure, which DFT may not use (4 atoms): 12 s on 4 vCPUs (AMD EPYC).", "r²SCAN single point, 9 runs: from 7 s (4 atoms, 9×9×9 k-mesh, light settings) to 32 s (8 atoms, 432 k-points, spin-polarised, light settings) on 4 vCPUs (Intel Xeon), summing to 2.0 min.", "r²SCAN single point (8 atoms, 2,048 k-points, spin-polarised): 23 s on 16 vCPUs (Intel Xeon).", "r²SCAN relaxation, 3 runs (4 atoms): from 9 s (9×9×9 k-mesh, 5 steps) to 23 s (16×16×16 k-mesh, 4 steps) on 4 vCPUs (Intel Xeon), summing to 43 s.", "r²SCAN relaxation (8 atoms, 500 k-points, spin-polarised, 4 steps): 5 s on 16 vCPUs (AMD EPYC).", "r²SCAN single point with band energies (8 atoms, 2,048 k-points, bands at 213 k-points, spin-polarised): 32 s on 16 vCPUs (Intel Xeon).", "Together these used 28 vCPU-minutes."]}}